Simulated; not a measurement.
{"subject": "a clean grain boundary", "material": "W (bcc)", "boundary": "Σ57 (871)[-111] symmetric tilt boundary", "method": "Plane-wave PAW DFT in our DFT code, at 0 K, without vibrations or spin–orbit coupling. The cell is a periodic bicrystal of 114 atoms, with two equivalent boundaries about 17 Å apart. r²SCAN relaxed its atoms (to 0.01 eV/Å, from a shaken start in place of the program's test for saddles) and its third vector, with the other two held at r²SCAN's bulk lattice. The boundary's energy is the bicrystal's excess over the perfect crystal, on the same k-points in the plane. The work of separation is the energy to part one boundary into two faces in the same repeat, so it has no plastic work and no larger reconstruction. The faces are as the cut leaves them, and may keep part of the boundary. r²SCAN relaxed the faces on a coarser mesh, and their energy is on the bicrystal's. The values in PBEsol and RPBE are single points on r²SCAN's structures, scaled evenly to each method's own bulk volume. The bicrystal's mesh has 64 k-points, a Gaussian smearing of 0.15 eV is extrapolated to none, and the smooth cutoff's middle is 450 eV in r²SCAN, 450 eV in PBEsol and 450 eV in RPBE. The search for lower electronic states was on for these energies.", "search": "Potentials only proposed the structures. 3,452 trials, many with annealing, varied the grains' slide and the boundary's number of atoms, in repeats of up to 2 coincidence cells. Most ran on the learned potential NEP89, and the learned potential PET-MAD ranked the best. The first two searches, which were independent, ended on the same energy. r²SCAN relaxed 5 candidates, and this is the lowest that ended soundly, or the simplest within 0.003 J/m² plus 0.7% of it. The cut is the weakest that the potential found among 75 flat and wavy ones, with the two weakest compared in r²SCAN.", "lab_check": "This sort missed its lab check, of clean boundaries in metals. The median of three of our higher-energy boundaries stood for a polycrystal. The energies were measured hot, and ours are at 0 K. Works of separation are unchecked.", "our_tests": "These are of samples from all our crystals. Of 62 boundaries searched again, about three times as long and from other seeds, 4 fell by 3 to 5% in energy and no other by over 1%. In 30, grains 1.7 times as thick changed the energy by 1.3% on average (at most 6.5%), and the excess volume by 0.03 Å (10% of its mean). Relaxing 13 again, with no symmetry and the program's own tolerances and test for saddles, left 12 within 0.5%, while one grain of the other transformed. On six, VASP's r²SCAN was within 3% of our DFT code's in the work of separation, and in the energy within 4%, or 0.003 J/m² for a twin of 0.02.", "geometry": {"relation": "The upper grain is the lower one turned by 180° about the boundary's normal.", "disorientation_deg": 13.2, "lower_grain's_directions": {"x": "[-111]", "y": "[2-35]"}, "r²SCAN_lattice_constants_A": [3.169, 3.169, 3.169], "in_series": ["symmetric tilt about [-111], at 13.2° (the tilt angle, which is 0° on (110))"]}, "boundary_energy_J_m2": {"r²SCAN": 2.052, "PBEsol": 1.982, "RPBE": 1.844}, "work_of_separation_J_m2": {"r²SCAN": 5.31, "PBEsol": 5.46, "RPBE": 4.61}, "agreement": "The methods agree on the sign of the boundary's energy, and span 10% of r²SCAN's value. The methods agree on the sign of the work of separation, and span 16% of r²SCAN's value.", "r²SCAN_plain_faces": {"about": "r²SCAN relaxed the perfect crystal's slab, 14 Å thick or more and in its smallest repeat, at the flat cut on this plane that the potential found weakest. Where the grains' planes differ, it's the mean of their two slabs. The work to those faces is the work of that cleaving less the boundary's energy.", "work_of_cleaving_the_perfect_crystal_J_m2": 7.34, "work_of_separation_to_those_faces_J_m2": 5.29}, "r²SCAN_form": {"about": "A bond joins atoms within 3.83 Å. An atom is disturbed if its nearest shells, of twelve or more atoms, lie, as a root mean square, over a tenth of the shortest bond from their places in either grain. A hole's radius is the distance from its middle to the nearest nucleus. Counts are for one boundary.", "excess_volume_A3_per_A2": 0.21, "repeat_in_coincidence_cells": 1, "repeat's_area_A2": 53.6, "the_boundary's_plane_is": "a glide plane", "disturbed_atoms_per_nm2": 18.7, "net_bonds_missing_per_nm2": 3.7, "bonds_cut_in_separation_per_nm2": 57.8, "shortest_distances_A": {"bicrystal": {"W–W": 2.5}, "bulk": {"W–W": 2.74}}, "roomiest_hole's_radius_A": {"bicrystal": 2.05, "bulk": 1.77}}, "r²SCAN_sites": {"about": "The 12 most disturbed of the boundary's unlike sites, and then the bulk's.", "columns": ["element", "height_over_the_boundary_A", "in_each_repeat", "bonds", "shortest_bond_A", "mean_bond_A", "voronoi_volume_A3", "bader_charge_e"], "rows": [["W", 0.65, 2, 12, 2.5, 2.83, 15.4, -0.13], ["W", 2.6, 2, 13, 2.5, 2.89, 15.7, -0.06], ["W", 0.92, 2, 15, 2.74, 3.11, 18.2, 0.08], ["W", 1.89, 2, 14, 2.71, 3.04, 17.7, 0.03], ["W", 0.6, 2, 14, 2.74, 3.01, 17.2, -0.05], ["W", 1.52, 2, 14, 2.52, 2.94, 15.9, 0.01], ["W", 0.61, 2, 14, 2.64, 2.93, 15.9, 0.0], ["W", 2.81, 2, 14, 2.68, 2.9, 15.4, 0.03], ["W", 2.88, 2, 14, 2.71, 2.94, 16.1, -0.01], ["W", 4.53, 2, 14, 2.58, 2.92, 15.7, 0.02], ["W", 3.38, 2, 14, 2.74, 2.96, 16.5, 0.0], ["W", 1.69, 2, 14, 2.64, 2.95, 16.2, 0.01], ["W", "bulk", null, 14, 2.74, 2.93, 15.9, 0.0]]}, "r²SCAN_other_forms": [{"repeat_in_coincidence_cells": 1, "boundary_energy_J_m2": 2.17, "excess_volume_A3_per_A2": 0.18}, {"repeat_in_coincidence_cells": 2, "boundary_energy_J_m2": 2.236, "excess_volume_A3_per_A2": 0.22}], "r²SCAN_structure": {"about": "The relaxed bicrystal, in Cartesian Å. One boundary lies at z = 17.13, and the other at about 0.", "cell": [[2.744, 0.0, 0.0], [0.0, 19.535, 0.0], [0.0, 0.0, 34.264]], "atoms": ["W 1.00 6.17 0.60", "W 1.88 3.55 0.61", "W 0.07 0.97 0.65", "W 0.26 8.83 0.92", "W 2.25 11.73 1.52", "W 1.31 14.33 1.69", "W 0.34 16.86 1.89", "W 1.95 19.21 2.60", "W 1.04 2.26 2.81", "W 0.15 4.82 2.88", "W 2.04 7.39 3.04", "W 1.20 9.99 3.38", "W 0.32 12.67 3.80", "W 2.12 15.24 4.08", "W 1.12 17.72 4.53", "W 0.18 0.77 4.89", "W 2.01 3.35 5.07", "W 1.12 5.91 5.22", "W 0.24 8.47 5.46", "W 2.10 11.05 5.78", "W 1.18 13.65 6.16", "W 0.23 16.19 6.54", "W 2.03 18.76 6.91", "W 1.12 1.81 7.20", "W 0.21 4.38 7.39", "W 2.07 6.94 7.59", "W 1.16 9.51 7.85", "W 0.25 12.08 8.18", "W 2.06 14.65 8.57", "W 1.12 17.22 8.95", "W 0.21 0.26 9.28", "W 2.05 2.83 9.55", "W 1.16 5.39 9.74", "W 0.26 7.96 9.93", "W 2.08 10.54 10.22", "W 1.14 13.11 10.59", "W 0.19 15.65 10.98", "W 2.02 18.25 11.35", "W 1.13 1.30 11.67", "W 0.25 3.86 11.91", "W 2.11 6.42 12.06", "W 1.20 9.00 12.25", "W 0.25 11.58 12.60", "W 2.00 14.06 13.05", "W 1.05 16.63 13.33", "W 0.17 19.32 13.76", "W 2.08 2.38 14.09", "W 1.23 4.94 14.26", "W 0.33 7.51 14.32", "W 2.17 10.09 14.54", "W 1.03 12.45 15.25", "W 0.06 14.97 15.45", "W 1.87 17.58 15.61", "W 1.12 0.94 16.22", "W 1.31 8.79 16.48", "W 2.24 6.22 16.52", "W 0.37 3.60 16.54", "W 1.75 13.36 17.73", "W 0.87 15.99 17.75", "W 2.68 18.56 17.78", "W 2.49 10.71 18.05", "W 0.49 7.81 18.65", "W 1.44 5.20 18.82", "W 2.40 2.68 19.02", "W 0.80 0.33 19.73", "W 1.70 17.28 19.94", "W 2.60 14.71 20.01", "W 0.71 12.15 20.17", "W 1.55 9.55 20.51", "W 2.42 6.86 20.93", "W 0.63 4.30 21.21", "W 1.63 1.81 21.66", "W 2.57 18.77 22.02", "W 0.73 16.19 22.21", "W 1.62 13.63 22.36", "W 2.50 11.07 22.59", "W 0.65 8.48 22.92", "W 1.57 5.88 23.29", "W 2.51 3.34 23.67", "W 0.71 0.77 24.04", "W 1.63 17.73 24.33", "W 2.53 15.16 24.53", "W 0.68 12.60 24.72", "W 1.58 10.03 24.98", "W 2.50 7.45 25.31", "W 0.69 4.88 25.70", "W 1.62 2.32 26.08", "W 2.54 19.27 26.42", "W 0.70 16.71 26.68", "W 1.59 14.15 26.87", "W 2.49 11.58 27.06", "W 0.66 9.00 27.35", "W 1.60 6.43 27.72", "W 2.55 3.88 28.11", "W 0.73 1.29 28.48", "W 1.62 18.24 28.81", "W 2.49 15.68 29.04", "W 0.64 13.12 29.19", "W 1.55 10.53 29.38", "W 2.49 7.95 29.73", "W 0.75 5.47 30.18", "W 1.69 2.91 30.47", "W 2.57 0.22 30.89", "W 0.67 17.16 31.22", "W 1.52 14.59 31.39", "W 2.41 12.02 31.45", "W 0.57 9.44 31.67", "W 1.72 7.09 32.38", "W 2.68 4.57 32.58", "W 0.88 1.96 32.74", "W 1.63 18.59 33.35", "W 1.44 10.74 33.61", "W 0.51 13.32 33.65", "W 2.37 15.94 33.67"]}, "run_times": ["search for the boundary's low forms, on the learned potential NEP89 (in LAMMPS) and the learned potential PET-MAD, 2 runs: 656 to 1,016 s each on 16 vCPUs (AMD EPYC, Intel Xeon).", "r²SCAN relaxation of the bulk, in our DFT code (1 atoms): 18 s on 16 vCPUs (AMD EPYC).", "r²SCAN relaxation of one form of the boundary, with single points of it and of the perfect crystal, in our DFT code, 4 runs (102 to 114 atoms): 613 to 1,866 s each on 16 vCPUs (Intel Xeon).", "r²SCAN relaxation of one form of the boundary, with single points of it and of the perfect crystal, in our DFT code (226 atoms): 1,875 s on 32 vCPUs (Intel Xeon).", "r²SCAN single points of the bicrystal and the perfect crystal, in our DFT code (114 atoms): 1,396 s on 32 vCPUs (Intel Xeon).", "search for the weakest cut, on the learned potential PET-MAD (114 atoms): 64 s on 16 vCPUs (AMD EPYC).", "r²SCAN relaxation and single point of the cleaved cell, in our DFT code, 3 runs (48 to 114 atoms): 31 to 84 s each on one H100.", "PBEsol relaxation of the bulk, in our DFT code (1 atoms): 13 s on 16 vCPUs (AMD EPYC).", "PBEsol single points of the bicrystal and the perfect crystal, in our DFT code (114 atoms): 57 s on one H100.", "PBEsol single point of the cleaved cell, in our DFT code (114 atoms): 49 s on one H100.", "RPBE relaxation of the bulk, in our DFT code (1 atoms): 14 s on 16 vCPUs (AMD EPYC).", "RPBE single points of the bicrystal and the perfect crystal, in our DFT code (114 atoms): 40 s on one H100.", "RPBE single point of the cleaved cell, in our DFT code (114 atoms): 52 s on one H100.", "r²SCAN single points of the bicrystal and the perfect crystal, in our DFT code, 2 runs (106 to 226 atoms): 53 to 158 s each on one H100.", "search for the perfect crystal's weakest flat cut, on the learned potential PET-MAD (48 atoms): 28 s on 8 vCPUs (AMD EPYC)."]}